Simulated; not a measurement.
{"series": "MoCp2* + O* → Mo(cyclo[CCHCHCHCH])(Cp)* + OH* (Cp is cyclopentadienyl, C5H5), on the clean faces of conductors", "what_changes": "the face", "about": "These values are gathered from the members' own records, and the series may have further members that aren't given here. A pair of members is compared in the methods that have both. The methods disagree on it if two put it in opposite orders, each by more than any stated margin, and it's otherwise too close to tell if one is within that margin. Signs are counted likewise. A percentage is null where the mean size is within the margin. Agreement between methods doesn't show that they're right.", "quantities": [{"quantity": "the reaction's energy, in eV", "methods_and_checks": ["Plane-wave PAW DFT. rev-vdW-DF2 made the structures and vibrations, from starts that learned potentials proposed, and r²SCAN+rVV10, optB88-vdW and RPBE are single points on those structures. optB88-vdW is close kin to rev-vdW-DF2, so their agreement shows little, and RPBE has no dispersion, so it binds large fragments too weakly. A star marks what is adsorbed. Each fragment is alone in its cell on a clean face, where a film that grows is crowded and rough. Energies are electronic, with no zero-point energy unless they say so. Against 9 binding energies of H, O and small molecules on Ru, Rh and Ir, derived from measurements, the mean absolute error was 0.33 eV (29% of the mean size) in rev-vdW-DF2, 0.49 (43%) in r²SCAN+rVV10, 0.33 (29%) in optB88-vdW and 0.29 (25%) in RPBE. In rev-vdW-DF2, all of them were too strong. RPBE's error is mostly that of NH₃ and two alkanes, which it binds too weakly or not at all. In rev-vdW-DF2, 7 differences between them of over 0.2 eV (0.61 on average) were 25% off, and 100% had the right sign. So rev-vdW-DF2 missed our pass mark (0.2 eV and 25%, with differences under 50% off and 85% right in sign). Trends between faces are barely tested. No measured case had a halogen, a precursor or a large ligand, or was on Mo or a compound. In all 26 whole reactions that were checked against tabulated enthalpies (of metal halides, carbonyls and RuO₄), all four methods put the way from the gaseous precursor to the film too far uphill, by a mean 1.6 to 1.9 eV a molecule (47% to 57% of the mean size). Their spread doesn't show this error, and how it's shared among the steps is unknown."], "members": [{"member": "Mo(110)", "note": "MoCp2* has a ring that lies on the slab, and holds its Mo by only one carbon, so it's well on the way to splitting. Mo(cyclo[CCHCHCHCH])(Cp)* has a ring that lies on the slab, and holds its Mo by only one carbon, so it's well on the way to splitting.", "rev-vdW-DF2": 0.51, "r²SCAN+rVV10": 0.51, "optB88-vdW": 0.47, "RPBE": 0.44}, {"member": "Mo(111)", "note": "MoCp2* has a ring that lies on the slab, and holds its Mo by only one carbon, so it's well on the way to splitting. Mo(cyclo[CCHCHCHCH])(Cp)* has a ring that lies on the slab, and holds its Mo by only one carbon, so it's well on the way to splitting.", "rev-vdW-DF2": 0.28, "r²SCAN+rVV10": 0.22, "optB88-vdW": 0.24, "RPBE": 0.02}, {"member": "Mo(321)", "note": "MoCp2* has a ring that lies on the slab, and holds its Mo by only one carbon, so it's well on the way to splitting. Mo(cyclo[CCHCHCHCH])(Cp)* has a ring that lies on the slab, and holds its Mo by only one carbon, so it's well on the way to splitting.", "rev-vdW-DF2": 0.2, "r²SCAN+rVV10": 0.29, "optB88-vdW": 0.05, "RPBE": -0.35}], "agreement": {"margin": 0.05, "all methods but RPBE": {"on_each_member's_sign": {"agree": 2, "disagree": 0, "too_close_to_tell": 1}, "on_each_pair's_order": {"agree": 2, "disagree": 1}}, "all methods": {"on_each_member's_sign": {"agree": 1, "disagree": 1, "too_close_to_tell": 1}, "on_each_pair's_order": {"agree": 2, "disagree": 1}}, "r²SCAN+rVV10 against rev-vdW-DF2": {"on_each_member's_sign": {"agree": 3, "disagree": 0}, "on_each_pair's_order": {"agree": 2, "disagree": 1}, "mean_difference": 0.01, "mean_absolute_difference_as_percent_of_the_mean_size": 15.2, "mean_absolute_difference_in_changes_between_members_as_percent_of_their_mean_size": 48.4}, "optB88-vdW against rev-vdW-DF2": {"on_each_member's_sign": {"agree": 2, "disagree": 0, "too_close_to_tell": 1}, "on_each_pair's_order": {"agree": 3, "disagree": 0}, "mean_difference": -0.0767, "mean_absolute_difference_as_percent_of_the_mean_size": 23.2, "mean_absolute_difference_in_changes_between_members_as_percent_of_their_mean_size": 35.5}, "RPBE against rev-vdW-DF2": {"on_each_member's_sign": {"agree": 1, "disagree": 1, "too_close_to_tell": 1}, "on_each_pair's_order": {"agree": 3, "disagree": 0}, "mean_difference": -0.293, "mean_absolute_difference_as_percent_of_the_mean_size": 88.9, "mean_absolute_difference_in_changes_between_members_as_percent_of_their_mean_size": 154.8}}}, {"quantity": "the barrier, as the rise from the reactants to the highest of them, the top and the products, in eV", "methods_and_checks": ["Plane-wave PAW DFT. rev-vdW-DF2 made the structures and vibrations, from starts that learned potentials proposed, and r²SCAN+rVV10, optB88-vdW and RPBE are single points on those structures. optB88-vdW is close kin to rev-vdW-DF2, so their agreement shows little, and RPBE has no dispersion, so it binds large fragments too weakly. A star marks what is adsorbed. Each fragment is alone in its cell on a clean face, where a film that grows is crowded and rough. Energies are electronic, with no zero-point energy unless they say so. Against 15 barriers of small molecules on Ru, Rh, Ir and NiAl, derived from measurements (three are those of functionals that match molecular beams, one of them RPBE), the mean absolute error was 0.41 eV (46% of the mean size) in rev-vdW-DF2, 0.50 (55%) in r²SCAN+rVV10, 0.35 (39%) in optB88-vdW and 0.16 (18%) in RPBE. On average rev-vdW-DF2 put the 7 from the gas 0.56 eV (77%) too low, the 5 splittings on the surface 0.29 eV (31%) too low and the 3 recombinations 0.28 eV (22%) too high. In rev-vdW-DF2, 29 differences between them of over 0.2 eV (0.87 on average) were 58% off, and 86% had the right sign. So rev-vdW-DF2 missed our pass mark (0.2 eV and 25%, with differences under 50% off and 85% right in sign). RPBE met it. Trends between faces are barely tested. No measured case had a halogen, a precursor or a large ligand, or was on Mo or a silicide. In all 26 whole reactions that were checked against tabulated enthalpies (of metal halides, carbonyls and RuO₄), all four methods put the way from the gaseous precursor to the film too far uphill, by a mean 1.6 to 1.9 eV a molecule (47% to 57% of the mean size). Their spread doesn't show this error, and how it's shared among the steps is unknown."], "members": [{"member": "Mo(110)", "note": "MoCp2* has a ring that lies on the slab, and holds its Mo by only one carbon, so it's well on the way to splitting. Mo(cyclo[CCHCHCHCH])(Cp)* has a ring that lies on the slab, and holds its Mo by only one carbon, so it's well on the way to splitting.", "rev-vdW-DF2": 1.49, "r²SCAN+rVV10": 1.54, "optB88-vdW": 1.54, "RPBE": 1.65}, {"member": "Mo(111)", "note": "MoCp2* has a ring that lies on the slab, and holds its Mo by only one carbon, so it's well on the way to splitting. Mo(cyclo[CCHCHCHCH])(Cp)* has a ring that lies on the slab, and holds its Mo by only one carbon, so it's well on the way to splitting.", "rev-vdW-DF2": 1.11, "r²SCAN+rVV10": 1.1, "optB88-vdW": 1.13, "RPBE": 0.99}, {"member": "Mo(321)", "note": "MoCp2* has a ring that lies on the slab, and holds its Mo by only one carbon, so it's well on the way to splitting. Mo(cyclo[CCHCHCHCH])(Cp)* has a ring that lies on the slab, and holds its Mo by only one carbon, so it's well on the way to splitting. ", "rev-vdW-DF2": 1.57, "r²SCAN+rVV10": 1.72, "optB88-vdW": 1.78, "RPBE": 1.81}], "agreement": {"margin": 0.05, "all methods but RPBE": {"on_each_member's_sign": {"agree": 3, "disagree": 0}, "on_each_pair's_order": {"agree": 3, "disagree": 0}}, "all methods": {"on_each_member's_sign": {"agree": 3, "disagree": 0}, "on_each_pair's_order": {"agree": 3, "disagree": 0}}, "r²SCAN+rVV10 against rev-vdW-DF2": {"on_each_member's_sign": {"agree": 3, "disagree": 0}, "on_each_pair's_order": {"agree": 3, "disagree": 0}, "mean_difference": 0.0633, "mean_absolute_difference_as_percent_of_the_mean_size": 5.0, "mean_absolute_difference_in_changes_between_members_as_percent_of_their_mean_size": 34.8}, "optB88-vdW against rev-vdW-DF2": {"on_each_member's_sign": {"agree": 3, "disagree": 0}, "on_each_pair's_order": {"agree": 3, "disagree": 0}, "mean_difference": 0.0933, "mean_absolute_difference_as_percent_of_the_mean_size": 6.7, "mean_absolute_difference_in_changes_between_members_as_percent_of_their_mean_size": 41.3}, "RPBE against rev-vdW-DF2": {"on_each_member's_sign": {"agree": 3, "disagree": 0}, "on_each_pair's_order": {"agree": 3, "disagree": 0}, "mean_difference": 0.0933, "mean_absolute_difference_as_percent_of_the_mean_size": 12.5, "mean_absolute_difference_in_changes_between_members_as_percent_of_their_mean_size": 78.3}}}]}